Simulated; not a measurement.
{"formula": "Ti2TeS3", "space_group": "Pm", "property": "relaxed structure and formation energy", "method": {"name": "r²SCAN+rVV10", "program": "dft", "known_error": "On layered crystals in our tests, it missed measured formation enthalpies by 0.08 eV per atom and volumes by 1.9% on average. Its competing phases and elements may have used any of our builds. Put on one zero, their energies agreed within 0.13 meV per atom in nine of ten, but about one magnetic run in fifty ended in another state."}, "notes": ["A learned potential took the relaxation's first steps, and DFT finished it. No distortion of lower symmetry was looked for, except any that an order of spins or orbitals brings, so the crystal may be unstable against one.", "The values with spin–orbit coupling rest on a further run, with no atom moved. All the others leave it out.", "The hull is built from a list of measured and predicted phases of these elements, in the same method. Most of those were relaxed by a learned potential and then loosely by DFT, which in a few left the potential's cell as it was.", "In our tests the cohesive energies of 22 transition metals missed by 0.4 eV per atom on average, and a compound carries its elements' errors in proportion.", "The states at the Fermi level are averaged over about 0.1 eV.", "A label such as Ti1 counts that element's sites, in the structure's order.", "The formation energy is relative to ω-Ti (lower in r²SCAN+rVV10 than its usual form), trigonal Te and orthorhombic S₈.", "Our list of phases has no other structure of this formula, so none was compared."], "values": {"formation_energy_eV_per_atom": -1.348, "energy_above_hull_meV_per_atom": 44, "cohesive_energy_eV_per_atom": 4.94, "band_gap_eV": 0.0, "states_at_fermi_level_per_eV_per_atom": 0.24, "unenhanced_sommerfeld_coefficient_mJ_per_K2_per_mol_of_atoms": 0.56, "density_g_per_cm3": 4.07, "volume_Å3_per_atom": 21.73, "magnetic_order": "none", "formation_energy_with_spin_orbit_eV_per_atom": -1.347, "band_gap_with_spin_orbit_eV": 0.0, "states_at_fermi_level_with_spin_orbit_per_eV_per_atom": 0.24, "dimensions_of_bonding": 2, "is_polar": true, "nearest_neighbours_Å": {"Ti–S": 2.39, "Ti–Te": 2.79}, "neighbours": {"Ti1": "5 S (1 at 2.40 and 4 at 2.42 Å) and 1 Te at 2.80 Å [TiS₅Te octahedron, angles 84 to 94°]", "Ti2": "4 S (2 at 2.39, 1 at 2.42 and 1 at 2.43 Å) and 2 Te at 2.79 Å [TiS₄Te₂ octahedron, angles 76 to 95°]", "Te": "3 Ti (2 at 2.79 and 1 at 2.80 Å)", "S1": "3 Ti (2 at 2.39 and 1 at 2.40 Å)", "S2": "3 Ti (2 at 2.42 and 1 at 2.43 Å)", "S3": "3 Ti at 2.42 Å"}, "shortest_distances_of_other_pairs_Å": {"Ti–Ti": 3.38}, "lowest_mixture_of_other_formulas": [{"formula": "Ti2S3", "space_group": "Cc", "share_of_atoms": 0.833, "formation_energy_eV_per_atom": -1.67, "structure_is_by_analogy": true}, {"formula": "Te", "share_of_atoms": 0.167}], "energy_above_that_mixture_meV_per_atom": 44}, "structure": {"cell": {"a": 6.074, "b": 3.451, "c": 6.22, "beta": 89.69}, "sites": [["Ti", "1a", 0, 0, 0], ["Ti", "1b", 0.4778, 0.5, 0.0045], ["Te", "1a", 0.6595, 0, 0.6991], ["S", "1a", 0.3215, 0, 0.2223], ["S", "1b", 0.1564, 0.5, 0.7723], ["S", "1b", 0.8163, 0.5, 0.2075]], "relaxed_in": "r²SCAN+rVV10", "before_relaxation": {"source": "a calculated one from the Open Quantum Materials Database", "space_group": "Pm", "cell": {"a": 6.061, "b": 3.413, "c": 6.555, "beta": 90.18}, "sites": [["Ti", "1a", 0, 0, 0], ["Ti", "1b", 0.4762, 0.5, 0.0001], ["Te", "1a", 0.6572, 0, 0.7037], ["S", "1a", 0.3232, 0, 0.2116], ["S", "1b", 0.1522, 0.5, 0.7792], ["S", "1b", 0.8145, 0.5, 0.1977]]}}, "notes_on_the_results": {"notes": ["Through its 1 Te and 5 S, Ti1 shares edges with 6 Ti. Through its 2 Te and 4 S, Ti2 shares edges with 6 Ti.", "The strongest bonds, judged by their lengths, form layers, and the shortest contact between those is Te–S at 3.62 Å.", "The relaxed crystal is itself among the listed phases, one from OQMD.", "No lower state came from starting with parallel spins.", "It has no gap, as the valence and conduction bands overlap, by at least 0.34 eV.", "With spin–orbit coupling it has no gap, as the valence and conduction bands overlap by at least 0.33 eV. Without it there is none, as they overlap by at least 0.34 eV. The two overlaps come from different k-points, so a change in them needn't all be the coupling's."]}, "run_times": {"relaxation_and_ground_state": ["The learned potential PET-MAD, first guess at the structure, which DFT may not use (6 atoms): 15 s on 4 vCPUs (Intel Xeon).", "r²SCAN+rVV10 single point, 4 runs (6 atoms): from 10 s (224 k-points, light settings) to 21 s (224 k-points, spin-polarised, light settings) on 4 vCPUs (AMD EPYC), summing to 64 s.", "r²SCAN+rVV10 relaxation, 2 runs (6 atoms): 17 s (270 k-points, 8 steps) and 20 s (640 k-points, 6 steps) on 16 vCPUs (AMD EPYC).", "r²SCAN+rVV10 single point with band energies, 2 runs (6 atoms, 350 k-points): 11 s (bands at 452 k-points) and 25 s (bands at 1,535 k-points) on 16 vCPUs (AMD EPYC).", "r²SCAN+rVV10 single point with band energies (6 atoms, 350 k-points, bands at 20 k-points): 19 s on 4 vCPUs (AMD EPYC).", "r²SCAN+rVV10 single point with density of states (6 atoms, 180 k-points, 1,440-point k-mesh for the density of states): 11 s on 16 vCPUs (AMD EPYC).", "r²SCAN+rVV10+SOC single point with density of states (6 atoms, 180 k-points, 1,440-point k-mesh for the density of states): 23 s on 16 vCPUs (AMD EPYC).", "r²SCAN+rVV10+SOC single point with band energies (6 atoms, 180 k-points, bands at 13 k-points): 13 s on 16 vCPUs (AMD EPYC).", "Together these used 39 vCPU-minutes."]}}